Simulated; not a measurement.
{"formula": "Pt3Te4", "space_group": "R-3m", "property": "dilute substitutional solute", "of": {"solute": "Sn"}, "method": {"name": "r²SCAN+rVV10 supercell, relaxed in a fixed cell and corrected for its strain", "program": "dft", "known_error": "In pure non-magnetic metals, plain r²SCAN missed 22 measured heats of solution by 0.13 eV on average and up to 0.5, 32 changes of volume by 0.6 Å³ and up to 3.8, with transition metals' the worst, and 18 bindings with a vacancy by 0.07 eV and up to 0.2, and all three heats at saturation were 0.3 to 0.7 eV too high; no compound was checked."}, "notes": ["One atom of Sn took the place of one of Te or Pt in a supercell of 49 atoms that repeats every 10.6 Å, and the atoms were relaxed in the fixed cell. Each of four unlike sites was calculated.", "An element's sites are numbered in the order in which the structure lists them.", "The values leave out spin–orbit coupling."], "structure": {"cell": {"a": 3.996, "c": 35.965}, "sites": [["Pt", "3a", 0, 0, 0], ["Pt", "6c", 0, 0, 0.1464], ["Te", "6c", 0, 0, 0.2949], ["Te", "6c", 0, 0, 0.4459]], "relaxed_in": "r²SCAN+rVV10", "starting_structure": "a measured one from the Crystallography Open Database"}, "values": {"replaces": "Te", "site": ["Te", "6c", 0, 0, 0.4459], "heat_of_solution_from_its_element_eV": -0.42, "chemical_potential_of_the_replaced_atom_for_that_heat_from_its_element_eV": -0.65, "heat_of_solution_at_saturation_eV": 0.69, "change_of_volume_Å3_per_solute_atom": -0.5}, "ground_state": {"method": "r²SCAN+rVV10", "program": "dft", "energy_above_hull_meV_per_atom": 0, "magnetic_order": "none"}, "notes_on_the_results": {"notes": ["Its heat of solution on Te2 is −0.42 eV, counted from grey Sn (space group Fd-3m), so dissolving it gives off heat. That is for the growth of the host that favours the solute most, with a chemical potential, counted from the element at 0 K, of −0.65 eV for Te, in equilibrium with solid PtTe from the Materials Project. The heat would be −0.31 eV on Te1, 0.77 eV on Pt2 and 0.96 eV on Pt1, in the growth that favours each. So those differences needn't be site preferences. The Sn prefers the site of Te2 to that of Pt2 by 1.35 eV where the host is grown poorest in Te, and the site of Te2 to that of Pt2 by 1.06 eV where it is poorest in Pt. At saturation the heat on Te2 is 0.69 eV, with chemical potentials, counted from the elements at 0 K, of −0.98 eV for Sn and −0.53 eV for Te, in equilibrium with solid Pt₂Te₃ from the Materials Project and solid PtSn from the Materials Project. The higher the heat at saturation, the less dissolves. r²SCAN+rVV10 puts grey tin about 0.1 eV too low beside the metal, which raises a heat that is counted from it.", "With the Sn on Te2, relaxing moves the nearest atoms: 3 Pt by 0.04 Å outwards. The Sn ends 0.03 Å off the site, and as nearest neighbours has 3 Pt at 2.63 Å. By the cell's stress and the host's bulk modulus, each atom of Sn would shrink the crystal by 0.5 Å³, or 2% of a mean atom's volume. This state has no moments, and no run started with one on the solute.", "On Te1 the Sn would change the volume by −1.5 Å³, and has 3 Pt at 2.72 Å. On Pt2 it would change the volume by +8.2 Å³, and has 3 Pt at 2.73 Å and 3 Te at 2.89 Å. On Pt1 it would change the volume by +9.2 Å³, and has 6 Te at 2.89 Å.", "No site between the atoms was calculated. Each cell was relaxed again after the Sn had been pushed 0.3 Å off its place, so that no symmetry could hold it. That gained no more than 0.02 eV. A lower form may still have been missed. Zero-point motion and the entropy of vibrations are left out."]}, "run_times": {"this_property": ["Choice of a supercell: 4 s on 16 vCPUs (AMD EPYC).", "r²SCAN+rVV10 single point (7 atoms, 1,008 k-points): 28 s on 16 vCPUs (AMD EPYC).", "r²SCAN+rVV10 single point, 10 runs: from 37 s (7 atoms, 1,008 k-points) to 4.3 min (49 atoms, 144 k-points) on 16 vCPUs (AMD EPYC), summing to 23 min.", "r²SCAN+rVV10 relaxation in a fixed cell, 12 runs (49 atoms, 18 k-points): from 42 s (4 steps) to 97 s (5 steps) on 16 vCPUs, summing to 15 min.", "Together these used 10 vCPU-hours.", "Its runs, timed or not, include those on the perfect crystal, but not any shared ones behind its elements' energies and its competing phases."]}}